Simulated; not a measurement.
{"formula": "ZnBeS2", "space_group": "I-42d", "property": "orbital make-up of the electronic states", "method": {"name": "r²SCAN, with Löwdin's projections of the states", "program": "our DFT code", "known_error": "In our tests on 61 crystals, our DFT code and VASP agreed within 0.05 eV on a centre and 1 point on a share nine times in ten, but another choice of orbitals often changes a share by 10 to 60% of itself, and typically moves a centre by 0.1 eV, or by 0.3 for an early metal's d and 0.7 for a metal's p."}, "notes": ["Our DFT code projects the states on free atoms' orbitals, made orthogonal by Löwdin's method, and our own script averages over energy, so counts and shares are approximate.", "A shell's centre is the mean energy of the middle 80% of its filled states, over all its element's atoms, and its marks are the means around their 10% and 90% points. Its count includes its share of the bonds, so a formally empty shell has one too.", "In our tests against measurement (in arXiv:1505.05245 and arXiv:2007.11150), r²SCAN put the d states of Zn and Cd 1.6 to 3.2 eV too high.", "Energies are from the valence-band top, and states are counted down to −17 eV. A shell may have gaps between its marks, so its centre is a mean and needn't be a level. Weight in a distant band can pull a mark far out, and the centre too.", "The shares of the highest filled and the lowest empty state are means over any states that are degenerate with them. Those within 0.3 eV can differ, since a flatter band nearby can outweigh that state.", "The remaining notes are on the crystal's structure and ground state.", "The gap in r²SCAN is typically 20 to 30% too narrow, by our tests."], "caution": "Some of these results are doubtful; see the notes after them.", "structure": {"cell": {"a": 5.152, "c": 10.126}, "sites": [["Zn", "4a", 0, 0, 0], ["Be", "4b", 0, 0, 0.5], ["S", "8d", 0.284, 0.25, 0.125]], "relaxed_in": "r²SCAN", "starting_structure": "a calculated one from the Alexandria database"}, "values": {"filled_shells": {"Zn 3d": {"electrons_per_atom": 10.0, "centre_eV": -6.05, "lower_mark_eV": -6.3, "upper_mark_eV": -5.1}, "S 3p": {"electrons_per_atom": 4.9, "centre_eV": -2.63, "lower_mark_eV": -5.4, "upper_mark_eV": -0.8}}, "shares_within_0.3_eV_of_the_valence_band_top_percent": {"S 3p": 90, "Zn 3d": 5, "the rest": 4}, "shares_within_0.3_eV_of_the_conduction_band_bottom_percent": {"S 3p": 3, "Zn 3d": 1, "the rest": 96}, "shares_of_the_highest_filled_state_percent": {"S 3p": 91, "Zn 3d": 6, "the rest": 3}, "shares_of_the_lowest_empty_state_percent": {"S 3p": 2, "Zn 3d": 1, "the rest": 98}}, "ground_state": {"method": "r²SCAN", "program": "our DFT code", "energy_above_hull_meV_per_atom": 12, "magnetic_order": "none"}, "notes_on_the_results": {"notes": ["The rest of the states lies in shells that aren't named, such as most elements' outer s, or in no orbital, as between the atoms. At the conduction-band bottom it is so large that the named shells are a poor description. Most metals' empty p shells aren't projected on, so their neighbours' counts and shares take in part of that weight."]}, "run_times": {"this_property": ["Our DFT code, r²SCAN single point with density of states (8 atoms, 6×6×6 k-mesh, 12×12×12 k-mesh for the density of states): 10 s on 16 vCPUs (AMD EPYC)."]}}